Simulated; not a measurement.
{"formula": "NaCu6InO8", "space_group": "Pm-3", "property": "magnetic ground state among collinear orders", "method": {"name": "r²SCAN", "program": "dft", "known_error": "On insulators without a U in our tests, it told rightly whether a magnet has a net moment or is an antiferromagnet in 124 of 135, missed measured ordered moments by 0.4 μB on average, and gave an order to 9 of 22 that really have none. Its competing phases and elements may have used any of our builds. Put on one zero, their energies agreed within 0.13 meV per atom in nine of ten, but about one magnetic run in fifty ended in another state."}, "notes": ["The moments are spins alone, and a site's is that within a sphere whose radius is about 0.4 of its atom's shortest bond."], "caution": "Some of these results are doubtful; see the notes after them.", "values": {"magnetic_order": "antiferromagnetic", "kind_of_order_is_decided_in_this_method": true, "net_moment_μB_per_formula_unit": 0.0, "site_moments_μB": {"Cu": [0.52, -0.52], "O": [0.07, -0.07]}, "list_of_orders": [{"order": "spins opposed in 2/3 of the Cu–Cu pairs at 2.69 Å, 2/3 at 2.80 Å and 1/3 at 5.11 Å", "energy_meV_per_magnetic_atom": -54}, {"order": "the ground state's order (spins opposed in 1/3 of the Cu–Cu pairs at 2.69 Å, 1/3 at 2.80 Å and 1/3 at 5.11 Å)", "energy_meV_per_magnetic_atom": -53}, {"order": "spins opposed in all of the Cu–Cu pairs at 2.69 Å, none at 2.80 Å and half at 5.11 Å", "energy_meV_per_magnetic_atom": -51}, {"order": "spins opposed in none of the Cu–Cu pairs at 2.69 Å, all at 2.80 Å and half at 5.11 Å", "energy_meV_per_magnetic_atom": -46}, {"order": "parallel spins (0.4 μB on Cu)", "energy_meV_per_magnetic_atom": 0}]}, "structure": {"cell": {"a": 5.499}, "sites": [["Na", "1a", 0, 0, 0], ["Cu", "6f", 0.2454, 0, 0.5], ["In", "1b", 0.5, 0.5, 0.5], ["O", "8i", 0.258, 0.258, 0.258]], "relaxed_in": "r²SCAN", "starting_structure": "a calculated one, made by putting other elements into a structure from the Materials Project or the Crystallography Open Database and relaxing it with the learned potential PET-OMat"}, "ground_state": {"method": "r²SCAN", "program": "dft", "energy_above_hull_meV_per_atom": 58}, "notes_on_the_results": {"notes": ["By their coarse meshes of k-points, the list's energies can be several meV off.", "Spins are opposed in 1/3 of the Cu–Cu pairs at 2.70 Å and in 1/3 at 2.80 Å.", "This is the lowest state found from 13 collinear starts. The list's distances and energies, per Cu, are from rougher runs with fewer k-points, on the structure relaxed from parallel spins. With the two compared states relaxed and with the full k-points, this state lies 58 meV per Cu below parallel spins. The order that is lowest in the list has no final run to set against this one, so the pattern of the opposed spins is in doubt. The list leaves out further states, from −45 up.", "In its magnetic order, a distortion strains the crystal by up to 0.3% and shifts atoms by up to 0.05 Å, which is averaged out in the structure that is given.", "Without a U, the gap in r²SCAN of a compound with moments on an open d shell can be several times too narrow."]}}